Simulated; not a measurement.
{"formula": "LiPb2InBr6", "space_group": "R3", "property": "refractive index and optical absorption", "method": {"name": "r²SCAN with spin–orbit coupling, by independent particles, with the shift that would give HSE06's gap without the coupling, and without excitons, local fields or phonons", "program": "dft", "known_error": "In our tests it missed 15 measured gaps of compounds of Tl, Pb or Bi by 0.4 eV on average, mostly too low, and eight refractive indices were 4% too high."}, "notes": ["Each transition is smeared by 0.1 eV, which limits how well an onset is placed.", "If this is a halide perovskite, its gap with the coupling is far too narrow: in our tests by 0.5 eV with germanium, and in static cubic cells by 1.1 to 2.1 with tin and 1.5 with lead.", "The remaining notes are on the crystal's structure and ground state.", "Without spin–orbit coupling, the gap in r²SCAN+rVV10 of a halide of Tl or Pb is typically about 10% too narrow.", "With spin–orbit coupling a gap in r²SCAN+rVV10 is usually too narrow, so it needn't be nearer the real one than the gap without."], "structure": {"cell": {"a": 7.477, "c": 20.636}, "sites": [["Li", "3a", 0, 0, 0], ["Pb", "3a", 0, 0, 0.1912], ["Pb", "3a", 0, 0, 0.6763], ["In", "3a", 0, 0, 0.4855], ["Br", "9b", 0.0256, 0.3551, 0.5951], ["Br", "9b", 0.0553, 0.693, 0.7524]], "relaxed_in": "r²SCAN+rVV10", "starting_structure": "a calculated one from the Alexandria database"}, "values": {"refractive_index_at_long_wavelengths": 2.22, "electronic_permittivity": 4.95, "refractive_index_at_589_nm": 2.43, "birefringence_at_long_wavelengths": 0.009, "birefringence_at_589_nm": 0.007, "abbe_number": null, "onset_of_direct_absorption_at_1_per_μm_eV": 2.35, "onset_above_band_gap_eV": 0.27, "onset_of_direct_absorption_at_10_per_μm_eV": 3.24, "direct_absorption_at_589_nm_per_μm": 0, "efficiency_of_an_ideal_solar_cell_0.5_μm_thick_by_direct_absorption_percent": 13.5}, "ground_state": {"method": "r²SCAN+rVV10", "program": "dft", "energy_above_hull_meV_per_atom": 72, "magnetic_order": "none"}, "notes_on_the_results": {"notes": ["Every transition is moved up by 0.39 eV, which without the coupling would make the least direct gap 3.15 eV, as in HSE06. The coupling narrows r²SCAN's least direct gap by 0.88 eV, to 1.89 eV, which the shift makes 2.28 eV. It narrows r²SCAN's band gap by 0.84 eV, and the same change turns the 2.92 eV in HSE06 into 2.08 eV.", "The polarisations' onsets lie close together: their spread, from where one reaches 1 per μm to where all do, is 0.07 eV.", "Up to 9 eV, the mean ε₂, smoothed by 0.1 eV, has peaks of 3.7 at 3.5 eV and 6.8 at 5.0 eV.", "The mean index rises by 0.2296 from 656 to 486 nm, for an Abbe number of 6.2, which doesn't count, since the crystal absorbs at or near those wavelengths.", "Sunlight (AM1.5G) offers 13.0 mA/cm² above the band gap of 2.08 eV, of which a film 500 nm thick on a mirror, with no reflection at its front, absorbs 8.3 by direct transitions. With only the radiative loss of a perfect absorber with that gap, a film's efficiency would be 13.5%.", "Without the coupling, by the same functional and shift, absorption would reach 1 per μm at 3.15 eV, which is 0.23 eV above its band gap of 2.92 eV; the index at 589 nm would be 2.29; the Abbe number would be 11.2; a film's efficiency would be 2.8%."]}, "run_times": {"this_property": ["r²SCAN single point, 2 runs (10 atoms): 6 s (3×3×3 k-mesh) and 13 s (5×5×5 k-mesh) on 4 vCPUs (Intel Xeon).", "r²SCAN single point with band energies, 2 runs (10 atoms, 3×3×3 k-mesh): 24 s (bands at 51 k-points) and 31 s (bands at 28 k-points) on 4 vCPUs (Intel Xeon).", "HSE06 single point with band energies (10 atoms, 3×3×3 k-mesh, bands at 5 k-points): 22 s on 16 vCPUs (Intel Xeon).", "r²SCAN+SOC single point with band energies (10 atoms, 3×3×3 k-mesh, with a search for the band edges over many further k-points): 13 s on 16 vCPUs (Intel Xeon).", "r²SCAN+SOC single point with independent-particle optics (10 atoms, 4×4×4 k-mesh, 12×12×12 k-mesh for the optics, 202 bands): 5.0 min on 16 vCPUs (AMD EPYC).", "r²SCAN single point with independent-particle optics (10 atoms, 4×4×4 k-mesh, 12×12×12 k-mesh for the optics, 101 bands): 79 s on 16 vCPUs (Intel Xeon).", "r²SCAN single point with independent-particle optics (10 atoms, 4×4×4 k-mesh, 101 bands, k·p interpolation between the k-points): 48 s on 4 vCPUs (Intel Xeon).", "Together these used 2.0 vCPU-hours."]}}